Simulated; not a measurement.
{"formula": "Li5Mg2Ag5", "space_group": "C2/m", "property": "Bader charges", "method": {"name": "r²SCAN, with Bader's analysis of the density", "program": "our DFT code", "known_error": "In our tests on over 100 crystals, our DFT code's and VASP's mean charges of an element differed by 0.01 e in the median, and by about 0.3 e at most, in perchlorates, where our DFT code's match a calculation with all the electrons."}, "notes": ["Sites are numbered by element in the order of the structure's list, and are given only where an element's atoms differ by 0.05 e or more.", "A Bader charge is not an oxidation state: in a salt it's usually smaller, and in an alloy it also counts how the atoms share the space.", "Our own script averages the atoms' charges, and gives any maximum of the density on a bond between two like atoms of a non-metal or metalloid to those atoms.", "Electrons between the atoms, as in an electride, count as an atom's unless the density has a maximum there."], "structure": {"cell": {"a": 12.283, "b": 4.054, "c": 9.164, "beta": 117.55}, "sites": [["Li", "2a", 0, 0, 0], ["Li", "4i", 0.0872, 0, 0.7681], ["Li", "4i", 0.247, 0, 0.2302], ["Mg", "4i", 0.1569, 0, 0.496], ["Ag", "2d", 0, 0.5, 0.5], ["Ag", "4i", 0.3347, 0, -0.0018], ["Ag", "4i", 0.4132, 0, 0.7485]], "relaxed_in": "r²SCAN", "starting_structure": "a calculated one from the Alexandria database"}, "values": {"mean_charges_e": {"Li": 0.85, "Mg": 1.28, "Ag": -1.36}, "charges_of_unlike_sites_e": {"Ag1": -1.8, "Ag2": -0.94, "Ag3": -1.57}, "mean_basin_volumes_Å3": {"Li": 3.7, "Mg": 9.5, "Ag": 32.9}}, "ground_state": {"method": "r²SCAN", "program": "our DFT code", "energy_above_hull_meV_per_atom": 20, "magnetic_order": "none"}, "run_times": {"this_property": ["Our DFT code, r²SCAN single point with Bader charges (12 atoms, 432 k-points): 25 s on 16 vCPUs (Intel Xeon)."]}}